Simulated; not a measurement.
{"formula": "C16H14Cl2Mo2N6O5", "space_group": "P-1", "property": "refractive index and optical absorption", "method": {"name": "r²SCAN+rVV10 by independent particles, moved to HSE06's gap, without excitons, local fields, phonons or spin–orbit coupling", "program": "dft", "known_error": "In our tests on three crystals of molecules or rare-gas atoms the refractive index was 6 to 9% too high, partly because their relaxed cells are denser than the measured ones."}, "notes": ["The onsets rest on HSE06's gap, which is too narrow in such crystals, and leave out excitons, which lower a real edge and so take back much of that error, or reverse it. In our two tests, that gap lay 0.3 and 0.4 eV above the measured edge of absorption.", "Coordinates of k are in the reciprocal axes of the conventional cell.", "The remaining notes are on the crystal's structure and ground state.", "In a crystal of molecules, the gap in r²SCAN+rVV10 was typically 35 to 45% narrower than by G₀W₀ in our tests."], "values": {"refractive_index_at_long_wavelengths": 1.9, "electronic_permittivity": 3.62, "refractive_index_at_589_nm": 1.98, "refractive_index_at_589_nm_by_polarisation": {"at 24° from c": 1.77, "at 7° from b": 1.97, "at 27° from a": 2.18}, "birefringence_at_long_wavelengths": 0.362, "birefringence_at_589_nm": 0.41, "abbe_number": 14, "onset_of_direct_absorption_at_1_per_μm_eV": 3.07, "onset_above_band_gap_eV": 0.1, "onset_of_direct_absorption_at_10_per_μm_eV": 3.99, "direct_absorption_at_589_nm_per_μm": 0, "efficiency_of_an_ideal_solar_cell_0.5_μm_thick_by_direct_absorption_percent": 3.5}, "structure": {"cell": {"a": 7.573, "b": 7.721, "c": 9.938, "alpha": 69.36, "beta": 83.63, "gamma": 73.86}, "sites": [["Mo", "2i", 0.1041, 0.0454, 0.1428], ["C", "2i", 0.0409, 0.6225, 0.2855], ["C", "2i", 0.0482, 0.5229, 0.6533], ["C", "2i", 0.2131, 0.1514, 0.6737], ["C", "2i", 0.226, 0.4771, 0.6013], ["C", "2i", 0.2278, 0.5901, 0.2293], ["C", "2i", 0.3099, 0.2888, 0.6109], ["C", "2i", 0.3636, 0.4236, 0.23], ["C", "2i", 0.4865, 0.5112, 0.8388], ["O", "1a", 0, 0, 0], ["O", "2i", 0.0702, 0.7708, 0.8367], ["O", "2i", 0.2791, 0.1401, 0.0483], ["N", "2i", 0.0415, 0.1944, 0.7245], ["N", "2i", 0.2924, 0.745, 0.1645], ["N", "2i", 0.4649, 0.6809, 0.1238], ["H", "2i", 0.0214, 0.3313, 0.3537], ["H", "2i", 0.2721, 0.0024, 0.6839], ["H", "2i", 0.2969, 0.5889, 0.5522], ["H", "2i", 0.3533, 0.2776, 0.2735], ["H", "2i", 0.3499, 0.586, 0.8623], ["H", "2i", 0.4489, 0.2463, 0.5723], ["H", "2i", 0.4569, 0.2274, 0.9341], ["Cl", "2i", 0.2201, 0.969, 0.3796]], "relaxed_in": "r²SCAN+rVV10", "starting_structure": "a measured one from the Crystallography Open Database"}, "ground_state": {"method": "r²SCAN+rVV10", "program": "dft", "energy_above_hull_meV_per_atom": 232, "magnetic_order": "none"}, "notes_on_the_results": {"notes": ["Every transition is moved up by 0.72 eV, which makes the least direct gap 3.00 eV, as in HSE06. The band gap in HSE06 is 2.96 eV, and without phonons nothing is absorbed between the two.", "The transition across r²SCAN+rVV10's least direct gap, at the zone-boundary point k = (0.5, 0, 0.5), is forbidden or nearly so: its Kane energy 2|p|²/m is under 0.01 eV. The first transition at that point whose mean Kane energy is 1 eV or more lies 1.40 eV higher.", "Some polarisation reaches 1 per μm at 3.04 eV, and at 3.66 eV all of them do, a spread of 0.62 eV. The first polarisation lies at 40° from a and the last at 37° from b, 58° apart. In between, the strongest absorption falls back to 1.6 per μm, at 3.41 eV.", "Up to 10 eV, the mean ε₂, smoothed by 0.1 eV, has peaks of 4.9 at 4.8 eV, 3.0 at 7.0 eV and 2.8 at 8.4 eV.", "Sunlight (AM1.5G) offers 2.1 mA/cm² above the band gap of 2.96 eV, of which a film 500 nm thick on a mirror, with no reflection at its front, absorbs 1.4. With only the radiative loss of a perfect absorber with that gap, a film's efficiency would be 3.5%."]}, "run_times": {"this_property": ["HSE06 single point with band energies (45 atoms, 18 k-points, bands at 7 k-points): 17 s on 32 vCPUs (AMD EPYC).", "r²SCAN+rVV10 single point with independent-particle optics (45 atoms, 45 k-points, 219 bands, k·p interpolation between the k-points): 34 s on 16 vCPUs (AMD EPYC).", "r²SCAN+rVV10 single point with independent-particle optics (45 atoms, 45 k-points, 1 k-point for the optics, 71 empty bands): 31 s on 16 vCPUs (AMD EPYC).", "Together these used 26 vCPU-minutes."]}}